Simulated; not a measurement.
{"formula": "KBiO2", "space_group": "C2/c", "property": "band gap under pressure", "method": {"name": "r²SCAN, from cells of slightly less and more volume with the shape and atoms relaxed, at 0 K", "program": "dft", "known_error": "In our tests of r²SCAN on nine mostly stiff crystals without moments, the gap's dE/d ln V was on average 1.0 eV from the measured one and its dE/dP 7 meV per GPa, though a soft crystal's error per GPa can be many times that."}, "notes": ["The slopes leave out spin–orbit coupling, which can change them."], "caution": "The crystal's structure or ground state is in some doubt; see the notes after the results.", "values": {"gap_slope_with_pressure_meV_per_GPa": -84.1, "gap_slope_with_log_volume_eV": 2.31, "least_direct_gap_slope_with_log_volume_eV": 2.31, "hydrostatic_bulk_modulus_GPa": 27.5}, "structure": {"cell": {"a": 7.855, "b": 7.963, "c": 6.602, "beta": 132.21}, "sites": [["K", "4e", 0, 0.1195, 0.25], ["Bi", "4e", 0, 0.6449, 0.25], ["O", "8f", 0.2167, 0.1854, 0.7768]], "relaxed_in": "r²SCAN", "starting_structure": "a measured one from the Crystallography Open Database"}, "ground_state": {"method": "r²SCAN", "program": "dft", "energy_above_hull_meV_per_atom": 0, "band_gap_eV": 2.15, "band_gap_with_spin_orbit_eV": 2.1, "magnetic_order": "none"}, "notes_on_the_results": {"notes": ["With 2% less and more volume (steps of 0.02 in ln V), and the shape and atoms relaxed, the pressure changes by +0.59 and −0.51 GPa, which is a bulk modulus of 27.5 GPa. Each 1% of volume changes a by 0.23%, b by 0.73% and c by 0.13%, and the angles too.", "The r²SCAN gap changes by −47 meV when squeezed and by +46 meV when stretched, so dE/d ln V is 2.31 eV and dE/dP is −84.1 meV per GPa.", "The gap stays direct, so the least direct gap has nearly the same slope.", "The remaining notes are on the crystal's structure and ground state.", "Its cell's c ends 11% longer than in the measured structure from which it began, which is beyond the usual error.", "Without spin–orbit coupling, a wide gap in r²SCAN of an oxide of Bi is typically within about 10% of the measured edge of absorption."]}, "run_times": {"this_property": ["r²SCAN relaxation in a fixed cell, 7 runs (8 atoms, 252 k-points): from 8 s (1 step) to 17 s (6 steps) on 16 vCPUs (AMD EPYC), summing to 82 s.", "r²SCAN single point with band energies, 3 runs (8 atoms, 60 k-points): from 8 s (bands at 67 k-points) to 9 s (bands at 73 k-points) on 4 vCPUs (AMD EPYC), summing to 26 s.", "Together these used 24 vCPU-minutes."]}}